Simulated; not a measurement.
{"formula": "Ca3GeBr8", "space_group": "R-3m", "property": "one free layer's structure and bands, and the energy to peel it off the crystal", "method": {"name": "r²SCAN+rVV10, with HSE06 for the gap that is marked so", "program": "dft", "known_error": "In our tests its exfoliation energies lay within the wide scatter of measurements for three crystals and 35% under the one measurement for a fourth, the gaps of 11 monolayers were on average a fifth narrower than tunnelling spectra give on a substrate (which itself narrows them), and the ionisation energies of three dichalcogenides were within 0.15 eV of the usual values on a substrate, so that with the narrow gaps their affinities came out 0.4 to 0.6 eV too large, while wide-gap BN's ionisation energy was 1.5 eV too small. Those tests were all without HSE06."}, "notes": ["The layer's values leave out spin–orbit coupling.", "The shortest contact between the crystal's layers is Br–Br.", "The layer was relaxed with about 14 Å of vacuum between its images, keeping its symmetry, and wasn't tested for distortions or unstable vibrations. Its cell is converged to about 0.3% by its stress, with any steps made between relaxations in fixed cells.", "The space group and the ground state are the bulk crystal's, as are the sizes of the errors in the later notes, though their warnings about the method hold for the layer too.", "The remaining notes are on the crystal's structure and ground state.", "The gap of a halide in r²SCAN+rVV10 is typically 25 to 35% too narrow, by our tests."], "caution": "Some of these results are doubtful; see the notes after them.", "values": {"exfoliation_energy_meV_per_Å2": 10.5, "exfoliation_energy_meV_per_atom": 53, "layer_band_gap_eV": 3.71, "layer_gap_is_direct": false, "layer_least_direct_gap_eV": 4.0, "layer_valence_top_at": "K", "layer_conduction_bottom_at": "Γ", "layer_band_gap_hse06_eV": 4.25, "layer_ionisation_energy_eV": 6.89, "layer_electron_affinity_eV": 3.19, "layer_magnetic_order": "none", "layer_thickness_between_outermost_nuclei_Å": 3.17, "layer_strain_when_freed_percent": -0.3, "layer_spacing_in_the_crystal_Å": 6.25, "shortest_contact_between_layers_Å": 3.92}, "structure": {"free_layer": {"layer_group_in_its_standard_setting": "p-3m1", "cell": {"a": 8.334, "b": 8.334, "gamma": 120.0}, "columns": ["element", "x", "y", "height_Å"], "atoms": [["Ca", 0.0, 0.5, 0.0], ["Ca", 0.5, 0.0, 0.0], ["Ca", 0.5, 0.5, 0.0], ["Ge", 0.0, 0.0, 0.0], ["Br", 0.6667, 0.3333, -1.585], ["Br", 0.1631, 0.3262, -1.567], ["Br", 0.1631, 0.8369, -1.567], ["Br", 0.6738, 0.8369, -1.567], ["Br", 0.3262, 0.1631, 1.567], ["Br", 0.8369, 0.1631, 1.567], ["Br", 0.8369, 0.6738, 1.567], ["Br", 0.3333, 0.6667, 1.585]], "relaxed_in": "r²SCAN+rVV10"}, "bulk_crystal": {"cell": {"a": 8.355, "c": 18.749}, "sites": [["Ca", "9d", 0.5, 0, 0.5], ["Ge", "3b", 0, 0, 0.5], ["Br", "6c", 0, 0, 0.2502], ["Br", "18h", 0.163, 0.837, 0.5831]], "relaxed_in": "r²SCAN+rVV10", "starting_structure": "a calculated one from the Alexandria database"}}, "ground_state": {"method": "r²SCAN+rVV10", "program": "dft", "energy_above_hull_meV_per_atom": 5, "magnetic_order": "none"}, "notes_on_the_results": {"notes": ["Where the edges lie is less sure than the gap, since other valleys may come close.", "In HSE06, by the DFT code, at the same positions and without spin–orbit coupling, the layer's gap is 4.25 eV, indirect by 0.31 eV. The crystal's gap in HSE06 is 4.06 eV.", "The remaining notes are on the crystal's structure and ground state.", "The crystal's relaxation began in space group C2/m with 12 atoms in the primitive cell, and ended within 0.03 Å of the higher symmetry of space group R-3m."]}, "run_times": {"this_property": ["r²SCAN+rVV10 single point, 5 runs (12 atoms): from 14 s (9 k-points, cell with vacuum) to 16 s (45 k-points) on 4 vCPUs (Intel Xeon), summing to 74 s.", "r²SCAN+rVV10 single point, 3 runs (12 atoms, 45 k-points): 5 to 7 s each on 16 vCPUs, summing to 17 s.", "r²SCAN+rVV10 relaxation in a fixed cell, 3 runs (12 atoms, 9 k-points, cell with vacuum): from 17 s (3 steps) to 22 s (4 steps) on 4 vCPUs (Intel Xeon), summing to 58 s.", "r²SCAN+rVV10 single point with band energies, 2 runs (12 atoms, 9 k-points, cell with vacuum): 13 s (bands at 109 k-points) and 22 s (bands at 44 k-points) on 16 vCPUs.", "HSE06 single point with band energies (12 atoms, 9 k-points, bands at 3 k-points, cell with vacuum): 64 s on 32 vCPUs (Intel Xeon).", "HSE06 single point with band energies (12 atoms, 16 k-points, bands at 4 k-points): 24 s on 16 vCPUs (Intel Xeon).", "Together these used 63 vCPU-minutes."]}}